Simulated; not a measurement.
{"formula": "Sr(NO3)2", "space_group": "Pa-3", "property": "relaxed structure and ground state", "method": {"name": "MS2", "program": "VASP 6.6.1", "in_general": "The crystal is relaxed with density functional theory in VASP, a plane-wave PAW code, using MS2, a meta-GGA functional, with spin. DFT starts from a learned potential's guess (PET-MAD or PET-OMat) where that lies near the starting structure, and from the starting structure too where the guess goes far. A few collinear magnetic orders are tried wherever a moment survives, and the relaxation keeps the starting symmetry unless such an order lowers it. All this is at 0 K, for perfectly ordered crystals, without zero-point energy, spin–orbit coupling, a Hubbard U or long-range dispersion forces. VASP gives the energies, forces and stresses, and our own optimiser moves the atoms and the cell, with the stress corrected for the finite cutoff. In our tests, runs on one structure settled in states up to 0.17 eV per atom apart, and volumes were up to 8% too small."}, "structure": {"cell": {"a": 7.794}, "sites": [["Sr", "4a", 0, 0, 0], ["N", "8c", 0.3412, 0.3412, 0.3412], ["O", "24d", 0.0274, 0.7299, 0.7808]], "relaxed_in": "MS2", "starting_structure": "a measured one from the Crystallography Open Database", "before_relaxation": {"space_group": "Pa-3", "cell": {"a": 7.781}, "sites": [["Sr", "4a", 0, 0, 0], ["N", "8c", 0.3451, 0.3451, 0.3451], ["O", "24d", 0.0246, 0.7262, 0.785]]}}, "values": {"volume_Å3_per_atom": 13.15, "density_g_per_cm3": 2.97, "formation_energy_eV_per_atom": -1.086, "band_gap_eV": 4.31, "least_direct_gap_eV": 4.31, "magnetic_order": "none"}, "measured": ["Measured at an unlisted temperature: a = 7.781 Å (Nowotny and Heger, Acta Crystallographica C, 1983; COD 9011344). The relaxed volume is 0.5% larger. In the measured cell, the relaxed fractional coordinates put every atom within 0.06 Å of its measured place."], "notes_on_the_results": {"notes": ["Relaxed Sr(NO₃)₂: space group Pa-3, 36 atoms in the primitive cell, 13.15 Å³ per atom, 2.97 g/cm³", "Neighbours: Sr has 12 O (6 at 2.72 and 6 at 2.84 Å) [distorted SrO₁₂ cuboctahedron]. N has 3 O at 1.26 Å. O has 1 N at 1.26 Å and 2 Sr at 2.72 and 2.84 Å.", "Formation energy: −1.086 eV per atom, from fcc Sr (space group Fm-3m), N₂ molecules and O₂ molecules.", "Magnetism: no moments survive from a start with parallel spins.", "Band gap (MS2): 4.31 eV, direct, at Γ."]}, "run_times": {"this_calculation": ["The learned potential PET-MAD, first guess at the structure, which DFT may not use (36 atoms): 12 s on 4 vCPUs (Intel Xeon).", "VASP, MS2 single point, 2 runs (36 atoms): 7.9 min (3×3×3 k-mesh, spin-polarised, light settings) and 9.2 min (54 k-points) on 4 vCPUs (AMD EPYC).", "The learned potential PET-OMat, finite-difference Hessian to precondition DFT's relaxation (36 atoms): 12 s on 4 vCPUs (AMD EPYC).", "VASP, MS2 relaxation (36 atoms, 3×3×3 k-mesh, 4 steps): 9.2 min on 16 vCPUs (AMD EPYC).", "VASP, MS2 single point with band energies (36 atoms, 3×3×3 k-mesh, bands at 24 k-points): 8.3 min on 16 vCPUs (AMD EPYC).", "Together these used 5.8 vCPU-hours."]}}